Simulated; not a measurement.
{"formula": "CoRh2Pt6", "space_group": "Fmmm", "property": "relaxed structure and formation energy", "method": {"name": "r²SCAN", "program": "dft", "known_error": "On magnetic metals in our tests, it missed measured formation enthalpies by 0.08 eV per atom and volumes by 2% on average. Its competing phases and elements may have used any of our builds. Put on one zero, their energies agreed within 0.13 meV per atom in nine of ten, but about one magnetic run in fifty ended in another state."}, "notes": ["A learned potential took the relaxation's first steps, and DFT finished it. No distortion of lower symmetry was looked for, except any that an order of spins or orbitals brings, so the crystal may be unstable against one.", "The values with spin–orbit coupling rest on a further run, with no atom moved and the spins started along c. All the others leave it out.", "The hull is built from a list of measured and predicted phases of these elements, in the same method. Most of those were relaxed by a learned potential and then loosely by DFT, which in a few left the potential's cell as it was.", "In our tests the cohesive energies of 22 transition metals missed by 0.4 eV per atom on average, and a compound carries its elements' errors in proportion.", "The states at the Fermi level are averaged over about 0.1 eV.", "A label such as Pt1 counts that element's sites, in the structure's order.", "The formation energy is relative to ferromagnetic fcc Co (lower in r²SCAN than its usual form), fcc Rh and fcc Pt.", "Our list of phases has no other structure of this formula, so none was compared.", "r²SCAN puts the magnetic metals Cr, Fe and Co too low in energy beside many of their compounds, so one that has been made can seem unstable, most of all where that element is among its competing phases. In our tests, the formation energies of CoSb, Co₂P, Zr₂Co, HfCo₂, FeGe, FeSi and Cr₃Si lay about 0.1 to 0.2 eV per atom above measured ones, but those of Pt's alloys with Cr or Fe (CrPt₃, FePt, FePt₃ and Fe₃Pt) lay about as far below.", "The magnetic orders were compared without spin–orbit coupling, which is strong on Rh, and can change which is lowest.", "r²SCAN can give a metal moments that are too large, or that the real one lacks, and can choose the wrong order."], "structure": {"cell": {"a": 3.862, "b": 11.621, "c": 11.717}, "sites": [["Co", "4a", 0, 0, 0], ["Rh", "8h", 0, 0.3331, 0], ["Pt", "8i", 0, 0, 0.3414], ["Pt", "16m", 0, 0.1645, 0.1625]], "relaxed_in": "r²SCAN", "before_relaxation": {"source": "a guess, made by putting other elements into another crystal's structure, and relaxing or resizing it with learned potentials", "space_group": "Fmmm", "cell": {"a": 3.866, "b": 11.609, "c": 11.722}, "sites": [["Co", "4a", 0, 0, 0], ["Rh", "8h", 0, 0.3361, 0], ["Pt", "8i", 0, 0, 0.3399], ["Pt", "16m", 0, 0.1652, 0.1617]]}}, "values": {"formation_energy_eV_per_atom": -0.08, "energy_above_hull_meV_per_atom": 0, "cohesive_energy_eV_per_atom": 5.6, "band_gap_eV": 0.0, "states_at_fermi_level_per_eV_per_atom": 0.96, "unenhanced_sommerfeld_coefficient_mJ_per_K2_per_mol_of_atoms": 2.27, "density_g_per_cm3": 18.13, "volume_Å3_per_atom": 14.61, "magnetic_order": "ferromagnetic", "kind_of_order_is_decided_in_this_method": true, "net_moment_μB_per_formula_unit": 5.74, "formation_energy_with_spin_orbit_eV_per_atom": -0.073, "band_gap_with_spin_orbit_eV": 0.0, "states_at_fermi_level_with_spin_orbit_per_eV_per_atom": 0.96, "dimensions_of_bonding": 3, "is_polar": false, "nearest_neighbours_Å": {"Co–Pt": 2.68, "Rh–Pt": 2.69}, "neighbours": {"Co": "8 Pt (4 at 2.68 and 4 at 2.70 Å) and 4 Rh at 2.74 Å [cuboctahedron]", "Rh": "8 Pt (2 at 2.69, 4 at 2.71 and 2 at 2.73 Å), 2 Rh at 2.73 Å and 2 Co at 2.74 Å [cuboctahedron]", "Pt1": "2 Co at 2.68 Å, 2 Rh at 2.69 Å and 8 Pt (4 at 2.72, 2 at 2.84 and 2 at 2.88 Å) [cuboctahedron]", "Pt2": "1 Co at 2.70 Å, 3 Rh (2 at 2.71 and 1 at 2.73 Å) and 8 Pt at 2.72 to 2.86 Å [cuboctahedron]"}, "shortest_distances_of_other_pairs_Å": {"Co–Co": 3.86}, "lowest_mixture_of_other_formulas": [{"formula": "Co2Pt7", "space_group": "Fmmm", "share_of_atoms": 0.444, "formation_energy_eV_per_atom": -0.123, "structure_is_by_analogy": true}, {"formula": "RhPt", "space_group": "I4_1/amd", "share_of_atoms": 0.444, "formation_energy_eV_per_atom": -0.029, "structure_is_from": "Alexandria"}, {"formula": "CoPt8", "space_group": "I4/mmm", "share_of_atoms": 0.111, "formation_energy_eV_per_atom": -0.078, "structure_is_from": "OQMD"}], "energy_above_that_mixture_meV_per_atom": -3}, "notes_on_the_results": {"notes": ["The relaxed crystal is itself among the listed phases, one built by analogy with a form of Fe₂CoPt₆."]}, "run_times": {"relaxation_and_ground_state": ["The learned potential PET-OMat, first guess at the structure, which DFT may not use (9 atoms): 9 s on 4 vCPUs (AMD EPYC).", "r²SCAN single point, 6 runs (9 atoms): from 12 s (81 k-points, spin-polarised) to 38 s (375 k-points, spin-polarised, light settings) on 4 vCPUs (AMD EPYC), summing to 2.3 min.", "r²SCAN single point, 9 runs (spin-polarised): from 13 s (18 atoms, 160 k-points, light settings) to 94 s (36 atoms, 324 k-points) on 16 vCPUs (AMD EPYC), summing to 4.8 min.", "r²SCAN relaxation, 4 runs (spin-polarised): from 21 s (9 atoms, 375 k-points, 5 steps) to 2.1 min (36 atoms, 324 k-points, 4 steps) on 16 vCPUs (AMD EPYC), summing to 4.4 min.", "r²SCAN single point with band energies (9 atoms, 1,296 k-points, bands at 259 k-points, spin-polarised): 44 s on 16 vCPUs (AMD EPYC).", "r²SCAN single point with density of states (9 atoms, 192 k-points, 1,536-point k-mesh for the density of states, spin-polarised): 15 s on 16 vCPUs (AMD EPYC).", "r²SCAN+SOC single point with density of states (9 atoms, 192 k-points, 1,536-point k-mesh for the density of states): 61 s on 16 vCPUs (AMD EPYC).", "Together these used 3.2 vCPU-hours."]}}